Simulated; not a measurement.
{"material": "amorphous Al₆₂Hf₃₈ oxide", "family": "amorphous high-κ oxides", "design": {"base": "Al", "second": "Hf", "second_percent": 38, "third": null, "third_percent": 0, "fourth": null, "fourth_percent": 0, "nitrogen": 0}, "nominal_atomic_percent": {"Al": 23.05, "Hf": 14.13, "O": 62.83}, "method": "One cell of this glass, which learned potentials quenched from the melt and DFT then relaxed. One cell's values scatter about the glass's. Springs kept the hot anions from pairing. So fast a quench leaves more disorder than a real glass has, and the composition may really crystallise or unmix. VASP then calculated the cells in r²SCAN+rVV10 at one k-point, without spin. A cell counts as relaxed if no force is over 0.15 eV/Å. A learned potential proposes how the ions follow a strain or a field, and directions in which it slides are pinned. That can leave one cell's modulus a fifth too high. The moduli are Voigt's averages, an upper bound. Neighbours are counted within 1.32 times the cation's usual distance to its three nearest anions, and their means are over the cations. The mean bond length averages each kind of bond's median. The formation energy is from the elements' crystals and molecules, whose runs had their own cutoff and k-meshes, with no correction. The electrons' responses are plain r²SCAN's. The spectrum is of independent electrons on a finer mesh, with the empty bands raised by HSE06's shift. Tauc's line is fitted where α is 30,000 to 200,000 per cm, and no gap is given where it ends well below the cells' lowest transitions. The index is at 633 nm, from ε∞ in a finite field, with that spectrum's dispersion.", "check_against_measurements": {"summary": "Against measurements on dense films and bulk glasses of oxides and oxynitrides, this method's mean error, and its root-mean-square error in a change, were: density 1% low and 5% (45 cases); Young's modulus 18% low and 21% (29 cases); index 1% high and 3% (34 cases); dielectric constant κ 3% low and 37% (76 cases); Tauc gap 13% low and 23% (31 cases, and 1 with no value). Over amorphous materials of all sorts, they were 1% high and 2% for 50 bond lengths, and 1% high and 13% for 53 coordination numbers. No formation energy or thermal conductivity was compared.", "properties": {"density": {"bar": "met", "least_change_taken_as_resolved": "12%"}, "Young's modulus": {"bar": "missed, with an error in a change of 21% (23% among films), against a bar of 11% and 64% for predicting no change", "least_change_taken_as_resolved": "26%"}, "refractive index": {"bar": "missed, with an error in a change of 4.1% among films, against a bar of 3.5% and 19% for predicting no change", "least_change_taken_as_resolved": "7%"}, "dielectric constant κ": {"bar": "missed, with an error in a change of 37% (45% among films), against a bar of 15% and 90% for predicting no change", "least_change_taken_as_resolved": "57%"}, "Tauc gap": {"bar": "missed, with an error in a change of 23%, against a bar of 9% and 39% for predicting no change", "least_change_taken_as_resolved": "26%"}, "mean bond length": {"bar": "missed, with an error in a change of 2.7% among films, against a bar of 2% and 22% for predicting no change", "least_change_taken_as_resolved": "4%"}, "mean coordination number": {"bar": "missed, with an error in a change of 13% (15% among films), against a bar of 10% and 69% for predicting no change", "least_change_taken_as_resolved": "17%"}}}, "atoms_in_the_cell": {"Al": 24, "Hf": 14, "O": 64}, "density_g_per_cm3": 6.163, "youngs_modulus_gpa": 169.81, "mean_coordination": 5.342, "mean_bond_length_angstrom": 1.939, "formation_energy_ev_per_atom": -3.428, "bulk_modulus_gpa": 133.075, "shear_modulus_gpa": 65.955, "failures": [], "structure_from_the_learned_potential": {"cubic_cell_side_angstrom": 10.409, "positions_angstrom": {"Al": [[5.251, 2.277, 0.708], [4.665, 4.708, 4.516], [2.4, 9.775, 10.15], [3.958, 1.53, 6.109], [6.381, 0.723, 5.273], [2.262, 3.918, 2.197], [1.507, 1.2, 4.079], [5.718, 10.191, 2.423], [5.981, 6.953, 2.592], [4.946, 0.973, 8.473], [7.574, 2.918, 9.631], [0.094, 8.048, 9.479], [8.765, 8.142, 3.805], [0.797, 6.397, 3.567], [0.36, 4.056, 4.837], [9.73, 2.862, 1.309], [3.099, 7.254, 8.883], [5.037, 8.944, 7.161], [6.463, 7.853, 5.245], [9.943, 0.643, 9.655], [8.134, 5.842, 0.354], [7.179, 4.108, 2.666], [3.999, 5.083, 0.346], [4.101, 2.243, 3.452]], "Hf": [[8.735, 1.366, 3.674], [9.959, 2.326, 6.832], [3.301, 7.47, 5.191], [1.886, 9.834, 6.847], [3.268, 7.618, 1.615], [6.174, 5.905, 8.333], [8.829, 9.395, 6.765], [3.099, 4.116, 7.12], [7.036, 3.472, 6.367], [0.573, 5.142, 9.994], [2.225, 2.269, 9.699], [0.256, 9.697, 2.045], [9.437, 5.991, 6.752], [7.375, 9.214, 9.819]], "O": [[8.027, 1.657, 5.584], [7.102, 7.218, 9.859], [10.047, 4.936, 8.26], [6.735, 9.919, 1.027], [4.714, 0.957, 4.562], [5.763, 1.673, 6.743], [6.553, 3.228, 1.309], [9.329, 9.796, 3.753], [1.444, 6.839, 9.129], [10.341, 0.204, 6.468], [4.192, 5.851, 9.121], [3.624, 8.397, 10.1], [6.386, 3.917, 4.327], [3.931, 10.396, 7.169], [3.431, 5.572, 5.707], [0.083, 2.16, 4.634], [9.534, 9.396, 0.054], [8.217, 2.801, 7.91], [0.97, 4.634, 3.23], [8.7, 3.225, 2.829], [4.834, 6.29, 1.341], [9.174, 4.018, 5.738], [2.274, 1.02, 5.652], [6.901, 0.556, 3.532], [2.369, 2.3, 3.049], [5.838, 9.739, 8.589], [7.547, 5.412, 6.926], [8.901, 1.947, 10.382], [4.824, 8.699, 5.312], [6.021, 1.944, 9.552], [3.841, 3.324, 0.358], [7.333, 5.807, 2.052], [2.113, 4.175, 8.907], [1.579, 8.591, 0.95], [1.105, 3.298, 0.811], [0.527, 1.785, 8.533], [9.307, 4.458, 0.621], [4.745, 1.256, 2.036], [1.293, 9.367, 8.746], [4.778, 8.624, 2.44], [4.025, 4.074, 2.937], [7.163, 4.698, 9.635], [8.488, 7.614, 5.487], [9.535, 7.85, 7.876], [1.262, 3.587, 6.344], [3.585, 0.699, 9.799], [3.515, 2.284, 7.868], [5.343, 4.343, 7.252], [3.905, 3.177, 5.313], [1.169, 0.628, 0.252], [2.428, 7.051, 3.385], [2.405, 5.54, 1.05], [1.682, 10.089, 3.256], [0.345, 5.922, 5.201], [6.1, 7.472, 7.048], [10.094, 7.537, 2.855], [9.694, 6.75, 0.01], [5.341, 6.403, 4.222], [1.597, 8.417, 5.604], [7.057, 8.091, 3.48], [8.567, 10.392, 8.467], [3.454, 7.961, 7.344], [10.06, 1.245, 2.15], [6.963, 9.606, 5.967]]}}, "structure_relaxed_by_dft": {"cubic_cell_side_angstrom": 10.396, "positions_angstrom": {"Al": [[5.256, 2.268, 0.715], [4.657, 4.707, 4.523], [2.396, 9.757, 10.141], [3.95, 1.532, 6.112], [6.376, 0.73, 5.275], [2.264, 3.911, 2.197], [1.506, 1.195, 4.074], [5.703, 10.176, 2.439], [5.972, 6.951, 2.58], [4.944, 0.97, 8.463], [7.575, 2.915, 9.631], [0.088, 8.033, 9.455], [8.748, 8.128, 3.797], [0.79, 6.388, 3.549], [0.358, 4.051, 4.825], [9.723, 2.853, 1.312], [3.089, 7.24, 8.856], [5.025, 8.934, 7.146], [6.442, 7.846, 5.23], [9.936, 0.634, 9.636], [8.122, 5.835, 0.35], [7.177, 4.105, 2.669], [4.004, 5.07, 0.338], [4.101, 2.252, 3.464]], "Hf": [[8.727, 1.369, 3.677], [9.954, 2.341, 6.834], [3.29, 7.462, 5.177], [1.877, 9.828, 6.841], [3.259, 7.595, 1.604], [6.166, 5.905, 8.326], [8.82, 9.389, 6.737], [3.104, 4.12, 7.126], [7.03, 3.471, 6.369], [0.571, 5.126, 9.977], [2.229, 2.254, 9.696], [0.249, 9.679, 2.047], [9.425, 5.986, 6.738], [7.363, 9.212, 9.812]], "O": [[8.018, 1.657, 5.589], [7.1, 7.214, 9.839], [10.04, 4.909, 8.232], [6.72, 9.915, 1.037], [4.712, 0.956, 4.565], [5.757, 1.672, 6.745], [6.558, 3.22, 1.312], [9.317, 9.782, 3.769], [1.436, 6.827, 9.114], [10.333, 0.215, 6.464], [4.178, 5.835, 9.096], [3.614, 8.375, 10.077], [6.38, 3.918, 4.328], [3.921, 10.383, 7.169], [3.413, 5.561, 5.693], [0.085, 2.156, 4.634], [9.521, 9.377, 0.056], [8.209, 2.802, 7.911], [0.968, 4.626, 3.218], [8.702, 3.23, 2.832], [4.842, 6.277, 1.327], [9.156, 4.018, 5.723], [2.273, 1.023, 5.646], [6.896, 0.561, 3.533], [2.37, 2.295, 3.047], [5.836, 9.722, 8.572], [7.54, 5.403, 6.937], [8.897, 1.932, 10.372], [4.807, 8.701, 5.297], [6.019, 1.941, 9.543], [3.842, 3.312, 0.363], [7.33, 5.803, 2.054], [2.11, 4.162, 8.903], [1.578, 8.577, 0.949], [1.104, 3.293, 0.817], [0.536, 1.774, 8.524], [9.288, 4.44, 0.605], [4.74, 1.258, 2.044], [1.277, 9.362, 8.742], [4.76, 8.611, 2.438], [4.013, 4.084, 2.941], [7.143, 4.691, 9.627], [8.454, 7.589, 5.473], [9.534, 7.839, 7.847], [1.269, 3.589, 6.33], [3.59, 0.687, 9.791], [3.513, 2.28, 7.862], [5.331, 4.345, 7.235], [3.912, 3.172, 5.305], [1.171, 0.627, 0.257], [2.418, 7.036, 3.372], [2.409, 5.534, 1.038], [1.685, 10.073, 3.247], [0.341, 5.92, 5.185], [6.076, 7.459, 7.03], [10.075, 7.532, 2.84], [9.676, 6.736, 0.0], [5.335, 6.403, 4.221], [1.584, 8.423, 5.58], [7.041, 8.098, 3.463], [8.563, 10.367, 8.448], [3.433, 7.955, 7.32], [10.046, 1.24, 2.151], [6.949, 9.594, 5.963]]}}, "run_times": ["melt and quench on the learned potential PET-MAD-S 1.6 (with VASP's single points, to correct its pressure), 2 runs (97 atoms): 5,755 to 5,774 s each on 4 vCPUs (Intel Xeon).", "r²SCAN+rVV10 relaxation in VASP, 6 runs (97 to 102 atoms): 198 to 741 s each on 16 vCPUs (AMD EPYC, Intel Xeon).", "r²SCAN response to a field in VASP, 4 runs (97 to 102 atoms): 584 to 1,551 s each on 16 vCPUs (AMD EPYC, Intel Xeon).", "r²SCAN+rVV10 force constants in VASP, 4 runs (97 to 102 atoms): 416 to 525 s each on 16 vCPUs (AMD EPYC, Intel Xeon).", "r²SCAN+rVV10 elastic constants in VASP, 6 runs (97 to 102 atoms): 603 to 1,373 s each on 16 vCPUs (AMD EPYC, Intel Xeon).", "HSE06 levels in VASP, 4 runs (97 to 102 atoms): 119 to 205 s each on 16 vCPUs (AMD EPYC).", "r²SCAN optical spectrum in VASP, 4 runs (97 to 102 atoms): 352 to 506 s each on 16 vCPUs (AMD EPYC, Intel Xeon).", "melt and quench on the learned potential PET-MAD-S 1.6, 4 runs (97 to 102 atoms): 4,999 to 9,044 s each on 4 vCPUs (AMD EPYC)."]}